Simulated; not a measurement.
{"property": "migration barrier of a dopant or an impurity", "host": "SnO2", "host_structure": "rutile", "guest": "Ti", "defect": "interstitial Ti", "charge": 4, "unpaired_electrons": 0, "choice_of_charge": "A rough first look in r²SCAN tried the charges +4, +3 and +2, and set aside +2, for which it had no lowest form that held its carriers. This one was taken as the lowest of the rest over part of the gap. It needn't be the stable one at a given Fermi level.", "definition": "The highest point of the lowest path that was found on which the guest can travel without end in at least one direction, counted from the defect's lowest form (a form is a relaxed local minimum), at a fixed charge and spin. As for diffusion in equilibrium, the path needn't pass through that form, though a guest that starts there has to get out of it first. The guest may take a host atom's site while that atom stays beside it (within 3.3 Å for the lowest form, unless the path has a lower one, and about 4.7 Å on the way, or 0.3 Å more in the larger cell). It leaves out the energy to form the defect, and any trapping at others.", "method": "Plane-wave PAW DFT in our DFT code, on the host's r²SCAN lattice, with the supercell fixed and all atoms free. Forms were relaxed from many starts and joined by climbing-image elastic bands, in r²SCAN at 420 eV, in 72 sites with one mean-value k-point. The search then went on from its low forms and hops in 270 sites with one mean-value k-point. In all it took 79 relaxations and 58 bands in r²SCAN. r²SCAN's barrier is from single points on the deciding structures, at 520 eV with 2×2×2 k-points. HSE06's adds to each of those the change from r²SCAN to HSE06 in the 72-site cell, where both relaxed the forms and the bands. HSE06 had no search of its own. The barrier has no spin polarisation. Single points at 420 eV, with the searches' k-points, then tested the lowest form and the highest saddle against r²SCAN's triplet and, if that lay under 2.5 eV above, against a start with opposite spins. Warnings about magnetism can come from those. A charged cell has a uniform background, and no correction, which would nearly cancel in a barrier. There is no zero-point, thermal, spin–orbit or added dispersion term.", "known_errors": "Against measured barriers of interstitials, r²SCAN missed 13 in covalent semiconductors, mostly silicon, by 0.11 eV on average (at worst 0.75 too low); 5 of H, Li and He in TiO₂, SnO₂ and In₂O₃ by 0.42 eV on average (at worst 1.15 too low); and 10 loosely measured ones, most in nitrides, by 0.43 eV on average (at worst 1.15 too low). HSE06 did about as well. None was of a halogen or in HfO₂, ZrO₂ or Al₂O₃, and a measured barrier can include trapping or be along a harder direction. The search can miss a lower form or path. A second one, with other random starts and twice the effort, moved 3 of 97 barriers by over 0.1 eV. VASP, on the same structures, came within 0.02 eV of 18 r²SCAN barriers of closed-shell defects in hosts with a gap, on average, and 0.11 at worst.", "doubts": ["Some of these results are doubtful; see the notes after them."], "migration_barrier_eV": {"r2SCAN": 0.48, "HSE06": null}, "r2SCAN_barrier_is_for_travel": "along [0 0 1]", "why_null": {"HSE06": "The lowest form slid away in the smaller cell, where HSE06's change is taken."}, "directions": {"about": "These are r²SCAN's as relaxed, and those by extent count from form A. Directions and planes are in the conventional cell, and stand for their equivalents, which together may span more dimensions than one path does. All but the lowest had a lighter search, and so are upper bounds.", "r2SCAN_barriers_by_extent_of_travel_eV": {"along [0 0 1]": 0.48, "in all three dimensions": 1.6}}, "path": {"about": "Structures and energies here are r²SCAN's as relaxed, before the final single points, and energies count from form A. A letter stands for all of a form's copies by symmetry, and a hop may be taken either way. Up to five of the lowest forms are listed, with those on the path. Other atoms than those named may lie well off their sites.", "forms": {"A": {"r2SCAN_energy_eV": 0.0, "is": "Ti between the sites. Nearest to the guest are 4 O at 1.79 to 1.96 Å."}, "B": {"r2SCAN_energy_eV": 0.01, "is": "Ti between the sites. Nearest to the guest are 4 O at 1.81 to 1.94 Å."}, "C": {"r2SCAN_energy_eV": 0.01, "is": "Ti between the sites. Nearest to the guest are 6 O at 1.88 to 2.01 Å."}, "D": {"r2SCAN_energy_eV": 0.09, "is": "Ti 0.5 Å from a site of Sn, with a displaced Sn atom 2.8 Å from it. Nearest to the guest are 3 O at 1.78 to 1.83 Å."}, "E": {"r2SCAN_energy_eV": 0.49, "is": "Ti 0.4 Å from a site of Sn, with a displaced Sn atom 3.1 Å from it. Nearest to the guest are 4 O at 1.82 to 1.98 Å and 1 O at 2.24 Å."}}, "hops": [{"hop": 1, "between": ["A", "B"], "largest_moves": "Sn by 0.6 Å", "r2SCAN_energies_along_it_eV": [0.0, 0.02, 0.02, 0.02, 0.01]}, {"hop": 2, "between": ["C", "B"], "largest_moves": "Sn by 0.8 Å and Ti by 0.4 Å", "r2SCAN_energies_along_it_eV": [0.01, 0.04, 0.07, 0.03, 0.01]}, {"hop": 3, "between": ["C", "C"], "largest_moves": "Ti by 1.6 Å", "r2SCAN_energies_along_it_eV": [0.02, 0.19, 0.48, 0.19, 0.01], "is_the_highest": true}], "a_sequence_of_hops_that_repeats": [1, 2, 3, 2, 1], "at_the_highest_saddle": "Nearest to the guest are 4 O at 1.84 Å."}, "r2SCAN_as_relaxed_by_sites_in_the_supercell_eV": {"72": 0.5, "270": 0.48}, "structures": {"about": "The cells are the host's r²SCAN ones. The atoms are those within 4.5 Å of the guest, in Å from it, as r²SCAN relaxed them. The saddle needn't lie beside the lowest form.", "space_group": "P4_2/mnm (136)", "conventional_cell_ang": [[4.76, 0.0, 0.0], [0.0, 4.76, 0.0], [0.0, 0.0, 3.2]], "supercell_ang": [[14.28, 0.0, 0.0], [0.0, 14.28, 0.0], [0.0, 0.0, 16.002]], "lowest_form": ["Ti 0.00 0.00 0.00", "O -1.74 -0.41 0.00", "O 0.73 -0.76 1.50", "O 0.73 -0.76 -1.50", "O 1.32 1.45 0.00", "O -0.93 1.81 1.46", "O -0.93 1.81 -1.47", "Sn 2.43 0.57 1.66", "Sn 2.43 0.57 -1.66", "Sn -0.14 3.09 0.00", "Sn -2.66 0.59 1.64", "Sn -2.66 0.59 -1.64", "O 3.20 -0.35 0.00", "O -1.12 -2.85 -1.60", "O -1.12 -2.85 1.60", "O 1.62 -3.16 0.00", "O -1.63 -0.39 3.14", "O -1.63 -0.39 -3.14", "Sn -0.24 -3.62 0.00", "Sn -0.15 -1.82 3.16", "Sn -0.15 -1.82 -3.16", "O 1.37 1.48 3.17", "O 1.37 1.48 -3.17", "O -3.47 1.52 0.00", "O 0.79 3.87 1.61", "O 0.79 3.87 -1.61", "Sn -0.12 2.89 3.19", "Sn -0.12 2.89 -3.19", "O -4.03 -0.90 1.60", "O -4.03 -0.90 -1.60"], "highest_saddle": ["Ti 0.00 0.00 0.00", "O 1.43 -0.91 0.72", "O -1.43 0.91 0.72", "O 0.91 1.43 -0.72", "O -0.91 -1.43 -0.72", "O 0.83 1.41 2.23", "O -0.83 -1.41 2.23", "O 1.41 -0.83 -2.23", "O -1.41 0.83 -2.23", "Sn 0.03 -2.75 0.87", "Sn 2.75 0.03 -0.87", "Sn -0.03 2.75 0.87", "Sn -2.75 -0.03 -0.87", "Sn 2.44 0.04 2.44", "Sn -2.44 -0.04 2.44", "Sn -0.04 2.44 -2.44", "Sn 0.04 -2.44 -2.44", "O 3.32 0.94 0.81", "O -3.32 -0.94 0.81", "O -0.94 3.32 -0.81", "O 0.94 -3.32 -0.81", "O -0.99 3.32 2.48", "O 0.99 -3.32 2.48", "O 3.32 0.99 -2.48", "O -3.32 -0.99 -2.48", "O 1.53 3.91 0.80", "O -3.91 1.53 -0.80", "O 3.91 -1.53 -0.80", "O -1.53 -3.91 0.80", "O -1.43 0.88 3.96", "O 1.43 -0.88 3.96", "O 0.88 1.43 -3.96", "O -0.88 -1.43 -3.96"]}, "notes_on_the_results": {"doubts": ["The lowest form's or the saddle's largest moves, in the smaller cell and then in HSE06, add up to over 0.8 Å, so HSE06's value is less sure."]}, "warnings_in_any_run_including_those_set_aside": {"cutoff_below_recommended": "The cutoff of 420 eV is below the recommended 500 eV.", "changed_orbitals": "An atom's p, d or f electrons moved to other orbitals or atoms between two SCF runs.", "lost_moment": "An atom or the cell lost its initial magnetic moment.", "changed_spin": "The magnetic moment of an atom or the cell changed by 0.2 Bohr magnetons between two SCF runs.", "neb_end_point": "The last end point is at least 0.152 eV higher than another geometry on the same side of the energy maximum, so the barrier from this end point is underestimated.", "no_starting_moments": "The calculation may have missed a lower-energy magnetic state."}, "run_times": ["a first look at one charge, with several r²SCAN relaxations side by side, in our DFT code (73 atoms): 253 s on 16 vCPUs (AMD EPYC).", "a stretch of the search, which is many r²SCAN relaxations and elastic bands, in our DFT code, 3 runs (73 to 271 atoms): 4,076 to 6,746 s each on 16 vCPUs (AMD EPYC).", "r²SCAN single point, in our DFT code, 2 runs (73 atoms): 16 s each on 16 vCPUs (AMD EPYC).", "r²SCAN single point, at the higher cutoff and on the finer mesh, in our DFT code, 4 runs (271 atoms): 287 to 362 s each on 16 vCPUs (AMD EPYC).", "relaxations in r²SCAN and then in HSE06, in our DFT code, 3 runs (73 atoms): 62 to 68 s each on 16 vCPUs (AMD EPYC).", "elastic bands in r²SCAN and then in HSE06, with their ends' relaxations, in our DFT code (73 atoms): 243 s on 16 vCPUs (AMD EPYC).", "HSE06 single point, in our DFT code (73 atoms): 52 s on 16 vCPUs (AMD EPYC).", "r²SCAN single points that test a closed shell against spin-polarised states, in our DFT code, 3 runs (73 to 271 atoms): 40 to 616 s each on 16 vCPUs (AMD EPYC)."]}